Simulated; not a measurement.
{"formula": "ZrRh3", "space_group": "Pm-3m", "property": "the elastic constants, and the bulk, shear and Young's moduli", "method": {"name": "small strains, starting from the crystal as relaxed in PBE+D3", "program": "our DFT code", "run_in": "PBE+D3", "as_run": ["Our DFT code strained the relaxed crystal, in PBE+D3."], "in_general": "The cell is strained slightly along each independent direction, its atoms are relaxed, and the elastic constants are read from the stresses, in the ground state's own method and magnetic order. The moduli are Hill's means for a dense polycrystal at 0 K. They say how a perfect crystal gives at first, and nothing of when it yields or breaks. Our DFT code, VASP or ABINIT gives the forces and stresses, and our own scripts fit the constants to them. Outside our DFT code they also relax the atoms, and they correct VASP's stress for its cutoff."}, "notes": ["Our DFT code strained the relaxed crystal, in PBE+D3."], "structure": {"cell": {"a": 3.914}, "sites": [["Zr", "1a", 0, 0, 0], ["Rh", "3c", 0, 0.5, 0.5]], "relaxed_in": "PBE+D3", "starting_structure": "a measured one from the Crystallography Open Database"}, "values": {"bulk_modulus_in_GPa": 232, "shear_modulus_in_GPa": 125, "Young's_modulus_in_GPa": 318}, "notes_on_the_results": {"notes": ["Elastic constants in GPa (atoms relaxed under strains of about 2%): C₁₁ = 347, C₁₂ = 174, C₄₄ = 160.", "A polycrystal, by Hill's mean: bulk modulus 232 GPa, shear modulus 125 GPa, Young's modulus 318 GPa, Poisson's ratio 0.27."]}, "run_times": {"this_calculation": ["Our DFT code, PBE+D3 relaxation in a fixed cell for the elastic constants, 2 runs (4 atoms, 19×19×19 k-mesh, 1 step): 7 to 8 s each on 16 vCPUs (AMD EPYC)."]}}